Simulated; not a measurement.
{"formula": "In2PaBr4Cl2", "space_group": "C2/m", "property": "refractive index and optical absorption", "method": {"name": "r²SCAN+rVV10 by independent particles, moved to HSE06's gap, without excitons, local fields, phonons or spin–orbit coupling", "program": "dft", "known_error": "We have no test on magnets, and in our tests on 54 other crystals with direct gaps over 1.2 eV, it missed the refractive index measured below the gap by 3% on average."}, "notes": ["Spin–orbit coupling, which is left out, splits a partly filled f shell, and may change the gap and this spectrum markedly.", "The onsets share the error of HSE06's gap. We have no test on such magnets, and in our tests on four magnetic dioxides of actinides HSE06 missed the measured gap by 0.3 eV on average.", "Coordinates of k are in the reciprocal axes of the conventional cell.", "The remaining notes are on the crystal's structure and ground state.", "Few compounds of Pa have been made, so a missing competing phase is likelier than usual.", "A partly filled 5f shell has several states in r²SCAN, and a calculation can end in one that is up to 0.1 eV per atom above the lowest, with another gap and another ranking of the magnetic orders.", "r²SCAN puts the filled 5f levels of protactinium too high and the empty ones too low, so the real gap may be much wider than r²SCAN's, as it was by 1.5 to 2 eV in our tests of three dioxides.", "With spin–orbit coupling a gap in r²SCAN+rVV10 is usually too narrow, so it needn't be nearer the real one than the gap without.", "r²SCAN+rVV10 can choose the wrong magnetic order, or give one to a crystal that really has none."], "caution": "Some of these results are doubtful; see the notes after them.", "values": {"refractive_index_at_long_wavelengths": 1.96, "electronic_permittivity": 3.83, "refractive_index_at_589_nm": 2.01, "refractive_index_at_589_nm_by_polarisation": {"along c": 1.99, "along b": 2.01, "perpendicular to the bc plane": 2.03}, "birefringence_at_long_wavelengths": 0.037, "birefringence_at_589_nm": 0.043, "abbe_number": 26, "onset_of_direct_absorption_at_1_per_μm_eV": 4.13, "onset_above_band_gap_eV": 1.18, "onset_of_direct_absorption_at_10_per_μm_eV": 5.2, "direct_absorption_at_589_nm_per_μm": 0, "efficiency_of_an_ideal_solar_cell_0.5_μm_thick_by_direct_absorption_percent": 1.1}, "structure": {"cell": {"a": 12.544, "b": 7.614, "c": 6.279, "beta": 96.66}, "sites": [["In", "4i", 0.3161, 0, 0.744], ["Pa", "2a", 0, 0, 0], ["Br", "8j", 0.1148, 0.2591, 0.8031], ["Cl", "4i", 0.1503, 0, 0.3228]], "relaxed_in": "r²SCAN+rVV10", "starting_structure": "a calculated one from the Alexandria database"}, "ground_state": {"method": "r²SCAN+rVV10", "program": "dft", "energy_above_hull_meV_per_atom": 22, "magnetic_order": "ferromagnetic", "kind_of_order_is_decided_in_this_method": false}, "notes_on_the_results": {"notes": ["Every transition is moved up by 1.80 eV, which makes the least direct gap 2.97 eV, as in HSE06. The band gap in HSE06 is 2.95 eV, and without phonons nothing is absorbed between the two.", "The transition across r²SCAN+rVV10's least direct gap, at the zone-boundary point k = (1, 0, 0), is forbidden or nearly so: its Kane energy 2|p|²/m is under 0.01 eV. The first transition at that point whose mean Kane energy is 1 eV or more lies 2.52 eV higher.", "Direct absorption that is under 1 per μm, but can still matter in a thick piece, begins at the least direct gap of 2.97 eV.", "Some polarisation reaches 1 per μm at 3.12 eV, and each has done so by 4.47 eV. But they don't all reach it at once until 5.02 eV.", "Up to 10 eV, the mean ε₂, smoothed by 0.1 eV, has a peak of 8.4 at 7.6 eV.", "Sunlight (AM1.5G) offers 2.2 mA/cm² above the band gap of 2.95 eV, of which a film 500 nm thick on a mirror, with no reflection at its front, absorbs 0.5. With only the radiative loss of a perfect absorber with that gap, a film's efficiency would be 1.1%. That is as uncertain as the absorption near the edge.", "The shift exceeds the gap that it corrects, so the strength of the absorption near the edge is uncertain. Where that absorption is strong, the index is uncertain too, even at long wavelengths. In a magnet one shift for all transitions is crude, and those within an ion's own shell, which colour many such crystals, are missing. With Pa, spin–orbit coupling could lower the edge by anything from almost nothing to about 1.2 eV, and no value from this spectrum is corrected for that. If p, d or f levels of Pa form a band edge, spin–orbit coupling mixes them, which can brighten a weak or forbidden transition, though not one that parity forbids, and can shrink the spread between polarisations. r²SCAN+rVV10 misplaces the f levels of Pa, so the transitions from or to them are unreliable.", "The remaining notes are on the crystal's structure and ground state.", "The crystal's relaxation moved far from the starting structure.", "The ground state's moments on protactinium are the spins alone, without the orbital moments that spin–orbit coupling brings. The real moments on protactinium, and their order, may be quite different, or they may vanish.", "The magnetic order is undecided, since the lowest states are too close to rank with confidence.", "The gap depends on the order: in r²SCAN+rVV10 and on the same k-points, another state, with opposed spins and no net moment, has a gap that is 0.07 eV wider."]}, "run_times": {"this_property": ["HSE06 single point with band energies, 2 runs (9 atoms, 36 k-points, bands at 3 k-points, spin-polarised): 2.8 to 3.2 min each on 16 vCPUs (Intel Xeon).", "PBEsol+U single point, 2 runs (9 atoms, 9 k-points, spin-polarised): 3 to 5 s each on 4 vCPUs (AMD EPYC).", "PBEsol+U search for the lowest filling of the orbitals (9 atoms, 9 k-points, spin-polarised, light settings): 4 s on 4 vCPUs (AMD EPYC).", "r²SCAN+rVV10 single point with independent-particle optics, 2 runs (9 atoms, 144 k-points, spin-polarised): 36 s (1 k-point for the optics, 28 empty bands) and 7.9 min (64 empty bands, k·p interpolation between the k-points) on 16 vCPUs.", "Together these used 3.9 vCPU-hours."]}}